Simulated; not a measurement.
{"formula": "Cr2MnC", "space_group": "Cmcm", "property": "electric field gradients and quadrupole couplings", "method": {"name": "r²SCAN", "program": "dft", "known_error": "In our tests on 74 crystals, none a known magnet or with a U, 83 quadrupole couplings lay typically 10% from the measured ones, but small ones can be far off, and in four salts with nearly degenerate d orbitals Fe's Mössbauer splittings were mostly 1.6 to 3 times too large."}, "notes": ["The gradients are for atoms at rest. Vzz is the tensor's principal value of largest size. A coupling is the size of eQVzz/h, for the isotope's tabulated quadrupole moment Q (Stone, IAEA, INDC(NDS)-0833, 2021).", "The gradients are those of the magnetic state, whose order, uneven filling of the orbitals or slight distortion can give a site a gradient or an asymmetry that the structure's symmetry forbids. Where it makes a site's atoms differ, the largest is given. An NQR line leaves out the hyperfine field of that order, which would split it.", "The remaining notes are on the crystal's structure and ground state.", "r²SCAN puts the magnetic metals Cr, Fe and Co too low in energy beside many of their compounds, so one that has been made can seem unstable, most of all where that element is among its competing phases.", "r²SCAN can give a metal moments that are too large, or that the real one lacks, and can choose the wrong order."], "caution": "Some of these results are doubtful; see the notes after them.", "values": {"sites": {"Cr": {"Vzz_1e21_V_per_m2": -2.32, "asymmetry": 0.1, "isotope": "53Cr", "quadrupole_coupling_size_MHz": 8.4, "highest_NQR_line_MHz": 4.21}, "Mn": {"Vzz_1e21_V_per_m2": 1.68, "asymmetry": 0.69, "Vzz_axis": "along b", "isotope": "55Mn", "quadrupole_coupling_size_MHz": 13.4, "highest_NQR_line_MHz": 3.73}, "C": {"Vzz_1e21_V_per_m2": 0.76, "asymmetry": 0.7}}}, "structure": {"cell": {"a": 2.85, "b": 8.666, "c": 6.606}, "sites": [["Cr", "8f", 0, 0.1503, 0.0631], ["Mn", "4c", 0, 0.4328, 0.25], ["C", "4c", 0, 0.7502, 0.25]], "relaxed_in": "r²SCAN", "starting_structure": "a calculated one from the Alexandria database"}, "ground_state": {"method": "r²SCAN", "program": "dft", "energy_above_hull_meV_per_atom": 92, "magnetic_order": "antiferromagnetic"}, "notes_on_the_results": {"notes": ["By Löwdin's projections, Mn's d orbitals hold 5.62 electrons, and dxy + dx²−y² − (dxz + dyz)/2 − dz² is +0.05, with z along the axis of Vzz. These counts move charge from anions to cations, so they compare only between sites with like neighbours, and to about 0.03 electron. A positive imbalance makes Vzz more positive, but uneven p orbitals, which aren't counted, often outweigh it.", "At Cr and C, a coarser mesh of k-points may change the gradient by up to a quarter, or by 0.04 × 10²¹ V/m² where it is small."]}, "run_times": {"this_property": ["r²SCAN single point with electric field gradients, 2 runs (16 atoms, spin-polarised): 65 s (600 k-points) and 1.9 min (1,120 k-points) on 16 vCPUs (AMD EPYC).", "r²SCAN single point (16 atoms, 600 k-points, spin-polarised): 72 s on 16 vCPUs (AMD EPYC).", "Together these used 66 vCPU-minutes."]}}